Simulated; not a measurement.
{"formula": "Rb3HoEr2O6", "space_group": "C2/m", "property": "refractive index and optical absorption", "method": {"name": "r²SCAN by independent particles, moved to HSE06's gap, without excitons, local fields, phonons or spin–orbit coupling", "program": "our DFT code", "known_error": "We have no test with 4f electrons held in the core, and in our tests on 54 other crystals with direct gaps over 1.2 eV, it missed the refractive index measured below the gap by 3% on average."}, "notes": ["The 4f electrons of Ho and Er are held in the core, so every transition from or to them is missing, and the real crystal can absorb light below these onsets.", "Coordinates of k are in the reciprocal axes of the conventional cell.", "The remaining notes are on the crystal's structure and ground state.", "Ho and Er are calculated as trivalent, with their 4f electrons held in the core, so those moments and levels are left out. Their PAW files are pslibrary's, regenerated with an added f projector that was set by agreement with VASP.", "The gap in r²SCAN is usually too narrow, but the 4f levels that are left out, above all Pr's and Tb's, can really lie inside a wide gap, and make the real one narrower still."], "structure": {"cell": {"a": 5.962, "b": 10.326, "c": 6.793, "beta": 107.01}, "sites": [["Rb", "2a", 0, 0, 0], ["Rb", "4g", 0, 0.3333, 0], ["Ho", "2d", 0, 0.5, 0.5], ["Er", "4h", 0, 0.1667, 0.5], ["O", "4i", 0.2234, 0, 0.6744], ["O", "8j", 0.2255, 0.3327, 0.6744]], "relaxed_in": "r²SCAN", "starting_structure": "a calculated one from the Alexandria database"}, "values": {"refractive_index_at_long_wavelengths": 1.82, "electronic_permittivity": 3.33, "refractive_index_at_589_nm": 1.85, "refractive_index_at_589_nm_by_polarisation": {"perpendicular to the ab plane": 1.81, "along b": 1.87, "along a": 1.87}, "birefringence_at_long_wavelengths": 0.058, "birefringence_at_589_nm": 0.062, "abbe_number": 43, "onset_of_direct_absorption_at_1_per_μm_eV": 5.32, "onset_above_band_gap_eV": 0.2, "onset_of_direct_absorption_at_10_per_μm_eV": 5.61, "direct_absorption_at_589_nm_per_μm": 0, "efficiency_of_an_ideal_solar_cell_0.5_μm_thick_by_direct_absorption_percent": 0.0}, "ground_state": {"method": "r²SCAN", "program": "our DFT code", "energy_above_hull_meV_per_atom": 0, "magnetic_order_without_4f_moments": "none"}, "notes_on_the_results": {"notes": ["Every transition is moved up by 1.00 eV, which makes the least direct gap 5.22 eV, as in HSE06. The band gap in HSE06 is 5.12 eV, and without phonons nothing is absorbed between the two.", "The transition across r²SCAN's least direct gap, at a point near k = (0.5, 0.41, −0.5), is forbidden or nearly so: its Kane energy 2|p|²/m is under 0.01 eV. The first transition at that point whose mean Kane energy is 1 eV or more lies 2.83 eV higher.", "The polarisations' onsets lie close together: their spread, from where one reaches 1 per μm to where all do, is 0.05 eV.", "Up to 12 eV, the mean ε₂, smoothed by 0.1 eV, has peaks of 2.8 at 7.4 eV, 3.0 at 8.2 eV and 4.6 at 9.7 eV.", "The onsets share the error of HSE06's gap. In our tests on crystals other than halides to which it gave 4 to 6 eV, HSE06 missed 14 measured band gaps by 0.4 eV on average, nearly always too narrow, and 28 edges of absorption by as much, either way."]}, "run_times": {"this_property": ["Our DFT code, HSE06 single point with band energies (12 atoms, 30 k-points, bands at 8 k-points): 2.1 min on 16 vCPUs (Intel Xeon).", "Our DFT code, r²SCAN single point with independent-particle optics (12 atoms, 100 k-points, 104 bands, k·p interpolation between the k-points): 1.8 min on 4 vCPUs (Intel Xeon).", "Our DFT code, r²SCAN single point with independent-particle optics (12 atoms, 100 k-points, 1 k-point for the optics, 38 empty bands): 24 s on 4 vCPUs (Intel Xeon).", "Together these used 43 vCPU-minutes."]}}